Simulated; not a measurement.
{"formula": "Ni3FeSe4", "space_group": "P-43m", "property": "magnetic moments under pressure", "method": {"name": "r²SCAN, from cells of slightly less and more volume with the shape and atoms relaxed, at 0 K", "program": "dft", "known_error": "In our tests of r²SCAN on three strongly magnetic metals, the net moment's fall with pressure was within 12% of the measured one in two of them, but three times too small in YFe₂, and in 29 crystals whose d ln m/d ln V was 1 or more, another meta-GGA found no magnetic order in half, and typically differed by a factor of two in the rest."}, "notes": ["The remaining notes are on the crystal's structure and ground state.", "Without a U, r²SCAN can turn an insulating sulfide or selenide with moments into a metal, as r²SCAN did GaV₄S₈ in our tests, though most such metals had no gap in HSE06 either.", "r²SCAN can give a metal moments that are too large, or that the real one lacks, and can choose the wrong order."], "values": {"log_moment_slope_with_log_volume": 0.73, "hydrostatic_bulk_modulus_GPa": 44.8}, "structure": {"cell": {"a": 5.376}, "sites": [["Ni", "3c", 0, 0.5, 0.5], ["Fe", "1b", 0.5, 0.5, 0.5], ["Se", "4e", 0.2481, 0.2481, 0.2481]], "relaxed_in": "r²SCAN", "starting_structure": "a calculated one from the Open Quantum Materials Database"}, "ground_state": {"method": "r²SCAN", "program": "dft", "energy_above_hull_meV_per_atom": 37, "magnetic_order": "ferrimagnetic"}, "notes_on_the_results": {"notes": ["With 2% less and more volume (steps of 0.02 in ln V), and the shape and atoms relaxed, in the same magnetic order, the pressure changes by +0.93 and −0.86 GPa, which is a bulk modulus of 44.8 GPa.", "The integral of the spin density's size, which is 0.70 μB per atom, changes by −1.41% when squeezed and by +1.50% when stretched, so d ln m/d ln V is 0.73. The net moment changes by +0.005 and −0.010 μB per formula unit."]}, "run_times": {"this_property": ["r²SCAN relaxation in a fixed cell, 3 runs (8 atoms, 9×9×9 k-mesh, spin-polarised, 3 steps): 22 to 32 s each on 16 vCPUs (AMD EPYC), summing to 76 s."]}}